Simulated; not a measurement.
{"formula": "Pd12Sn3Bi", "space_group": "P4/mmm", "property": "plasma frequency and Fermi velocity", "method": {"name": "r²SCAN", "program": "The DFT code and BoltzTraP2 26.3.1", "known_error": "In our tests on 28 metals, its plasma frequencies missed the measured ones by 13% in the median and were mostly too high, most of all in the magnets Fe and FeSn, at 1.7 and 2.6 times the measured."}, "notes": ["BoltzTraP2 interpolated the bands from 540 irreducible k-points. The sums over the Fermi surface are at 300 K, without spin–orbit coupling. The plasma frequency is Drude's, unscreened. All electrons are taken to have one mean free path λ, which isn't calculated. Correlations that make electrons heavier are left out."], "values": {"plasma_frequency_eV": 2.57, "rms_fermi_velocity_1e5_m_per_s": 4.34, "resistivity_times_mean_free_path_1e-16_ohm_m2": 34.4, "lowest_plasma_frequency_eV": 2.25, "highest_plasma_frequency_eV": 2.72, "resistivity_times_mean_free_path_along_best_axis_1e-16_ohm_m2": 30.6, "resistivity_times_mean_free_path_along_worst_axis_1e-16_ohm_m2": 45.7}, "structure": {"cell": {"a": 4.03, "c": 16.074}, "sites": [["Pd", "1a", 0, 0, 0], ["Pd", "1b", 0, 0, 0.5], ["Pd", "2g", 0, 0, 0.2476], ["Pd", "4i", 0, 0.5, 0.1236], ["Pd", "4i", 0, 0.5, 0.3693], ["Sn", "1c", 0.5, 0.5, 0], ["Sn", "2h", 0.5, 0.5, 0.2453], ["Bi", "1d", 0.5, 0.5, 0.5]], "relaxed_in": "r²SCAN", "starting_structure": "a calculated one from the Alexandria database"}, "ground_state": {"method": "r²SCAN", "program": "dft", "energy_above_hull_meV_per_atom": 1, "magnetic_order": "none"}, "notes_on_the_results": {"notes": ["The plasma frequency is 2.72 eV in the ab plane and 2.25 along c, with a root mean square of 2.57. On their own k-mesh, these sums have 0.22 states per eV and atom at the Fermi level.", "The resistivity times λ is 30.6 × 10⁻¹⁶ Ω m² in the ab plane and 45.7 along c, with a harmonic mean of 34.4."]}, "run_times": {"this_property": ["r²SCAN single point with band energies, 7 runs (16 atoms, 196 k-points): from 12 s (bands at 40 k-points) to 42 s (bands at 320 k-points) on 16 vCPUs, summing to 3.1 min.", "BoltzTraP2, band interpolation and Boltzmann transport, 4 runs (16 atoms, 13 bands): from 4 s (40 irreducible k-points) to 8 s (540 irreducible k-points) on 4 vCPUs (AMD EPYC), summing to 22 s.", "Together these used 52 vCPU-minutes."]}}